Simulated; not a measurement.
{"formula": "Rb2OsO2F4", "space_group": "C2/m", "property": "relaxed structure and formation energy", "method": {"name": "r²SCAN", "program": "dft", "known_error": "On oxides and halides in our tests, it missed measured formation enthalpies by 0.07 eV per atom and volumes by 1% on average. Its competing phases and elements may have used any of our builds. Put on one zero, their energies agreed within 0.13 meV per atom in nine of ten, but about one magnetic run in fifty ended in another state."}, "notes": ["A learned potential took the relaxation's first steps, and DFT finished it. No distortion of lower symmetry was looked for, except any that an order of spins or orbitals brings, so the crystal may be unstable against one.", "The values with spin–orbit coupling rest on a further run, with no atom moved. All the others leave it out.", "The hull is built from a list of measured and predicted phases of these elements, in the same method. Most of those were relaxed by a learned potential and then loosely by DFT, which in a few left the potential's cell as it was.", "In our tests the cohesive energies of 22 transition metals missed by 0.4 eV per atom on average, and a compound carries its elements' errors in proportion.", "The formation energy is relative to bcc Rb, hcp Os, O₂ molecules and F₂ molecules.", "Our list of phases has no other structure of this formula, so none was compared.", "The gap in r²SCAN is typically 20 to 30% too narrow, by our tests."], "structure": {"cell": {"a": 10.119, "b": 6.112, "c": 4.769, "beta": 90.84}, "sites": [["Rb", "4i", 0.3365, 0, 0.7024], ["Os", "2a", 0, 0, 0], ["O", "4i", 0.1343, 0, 0.2306], ["F", "8j", 0.0844, 0.2401, 0.7875]], "relaxed_in": "r²SCAN", "before_relaxation": {"source": "a calculated one, made by putting other elements into a structure from the Materials Project or the Crystallography Open Database and relaxing it with the learned potential PET-OMat", "space_group": "C2/m", "cell": {"a": 10.521, "b": 6.147, "c": 4.932, "beta": 91.72}, "sites": [["Rb", "4i", 0.3356, 0, 0.6923], ["Os", "2a", 0, 0, 0], ["O", "4i", 0.1257, 0, 0.2434], ["F", "8j", 0.0881, 0.2402, 0.8005]]}}, "values": {"formation_energy_eV_per_atom": -2.243, "energy_above_hull_meV_per_atom": 0, "cohesive_energy_eV_per_atom": 4.33, "band_gap_eV": 1.65, "gap_is_direct": true, "least_direct_gap_eV": 1.65, "density_g_per_cm3": 5.28, "volume_Å3_per_atom": 16.38, "magnetic_order": "none", "formation_energy_with_spin_orbit_eV_per_atom": -2.25, "band_gap_with_spin_orbit_eV": 1.64, "least_direct_gap_with_spin_orbit_eV": 1.64, "dimensions_of_bonding": 3, "is_polar": false, "nearest_neighbours_Å": {"Os–O": 1.74, "Os–F": 1.98, "Rb–F": 2.95}, "neighbours": {"Rb": "8 F at 2.95 to 3.00 Å and 4 O (1 at 3.02, 2 at 3.09 and 1 at 3.27 Å) [RbF₈O₄ anticuboctahedron]", "Os": "2 O at 1.74 Å (180° apart) and 4 F at 1.98 Å [OsO₂F₄ octahedron, uneven bonds, angles 85 to 95°]", "O": "1 Os at 1.74 Å and 4 Rb (1 at 3.02, 2 at 3.09 and 1 at 3.27 Å)", "F": "1 Os at 1.98 Å and 4 Rb at 2.95 to 3.00 Å"}, "shortest_distances_of_other_pairs_Å": {"Rb–Os": 3.71, "Rb–Rb": 3.85}, "lowest_mixture_of_other_formulas": [{"formula": "RbOsO3F3", "space_group": "R3", "share_of_atoms": 0.296, "formation_energy_eV_per_atom": -1.857, "structure_is_from": "our own calculations"}, {"formula": "RbOsOF4", "space_group": "P4/m", "share_of_atoms": 0.259, "formation_energy_eV_per_atom": -2.259, "structure_is_from": "our own calculations"}, {"formula": "RbF", "space_group": "Fm-3m", "share_of_atoms": 0.222, "formation_energy_eV_per_atom": -2.87, "structure_is_from": "the Materials Project"}, {"formula": "RbOsO2F2", "space_group": "P4/mmm", "share_of_atoms": 0.222, "formation_energy_eV_per_atom": -1.98, "structure_is_from": "our own calculations"}], "energy_above_that_mixture_meV_per_atom": -29}, "notes_on_the_results": {"notes": ["The relaxed crystal is itself among the listed phases, one from Alexandria.", "No moments survive from a start with parallel spins.", "The band gap is direct, at the zone-boundary point k = (0.5, 0.5, −0.5). The valence bands are as high at a point near k = (0, 0.47, 0.33), to within 0.01 eV. Here k is in the reciprocal axes of the conventional cell."]}, "run_times": {"relaxation_and_ground_state": ["The learned potential PET-MAD, first guess at the structure, which DFT may not use (9 atoms): 7 s on 4 vCPUs (AMD EPYC).", "r²SCAN single point, 3 runs (9 atoms): from 13 s (48 k-points) to 28 s (240 k-points) on 4 vCPUs (Intel Xeon), summing to 64 s.", "r²SCAN relaxation (9 atoms, 72 k-points, 5 steps): 13 s on 4 vCPUs (Intel Xeon).", "r²SCAN single point with band energies, 2 runs (9 atoms, 72 k-points): 19 s (bands at 38 k-points) and 33 s (bands at 122 k-points) on 4 vCPUs (Intel Xeon).", "r²SCAN+SOC single point with band energies (9 atoms, 48 k-points, bands at 12 k-points): 7 s on 16 vCPUs (Intel Xeon).", "Together these used 11 vCPU-minutes."]}}